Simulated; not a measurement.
{"formula": "EuZr(BO3)2", "space_group": "R-3", "property": "relaxed structure and formation energy", "method": {"name": "r²SCAN", "program": "dft", "known_error": "On oxides and halides in our tests, it missed measured formation enthalpies by 0.07 eV per atom and volumes by 1% on average. Its competing phases and elements may have used any of our builds. Put on one zero, their energies agreed within 0.13 meV per atom in nine of ten, but about one magnetic run in fifty ended in another state."}, "notes": ["A learned potential took the relaxation's first steps, and DFT finished it. No distortion of lower symmetry was looked for, except any that an order of spins or orbitals brings, so the crystal may be unstable against one.", "The hull is built from a list of measured and predicted phases of these elements, in the same method. Most of those were relaxed by a learned potential and then loosely by DFT, which in a few left the potential's cell as it was.", "In our tests the cohesive energies of 22 transition metals missed by 0.4 eV per atom on average, and a compound carries its elements' errors in proportion.", "r²SCAN can make the volume of a compound of divalent Eu 5% too small.", "r²SCAN can choose the wrong magnetic order, or give one to a crystal that really has none."], "caution": "Some of these results are doubtful; see the notes after them.", "values": {"formation_energy_eV_per_atom": -3.136, "energy_above_hull_meV_per_atom": 0, "cohesive_energy_eV_per_atom": 6.87, "band_gap_eV": 0.69, "gap_is_direct": true, "least_direct_gap_eV": 0.69, "density_g_per_cm3": 4.92, "volume_Å3_per_atom": 12.19, "magnetic_order": "ferromagnetic", "kind_of_order_is_decided_in_this_method": false, "net_moment_μB_per_formula_unit": 7.0, "dimensions_of_bonding": 3, "is_polar": false, "nearest_neighbours_Å": {"B–O": 1.37, "Zr–O": 2.1, "Eu–O": 2.56}, "neighbours": {"Eu": "6 O at 2.56 Å [EuO₆ octahedron; 6 more O at 3.37 Å]", "Zr": "6 O at 2.10 Å [ZrO₆ octahedron]", "B": "3 O at 1.37 Å", "O": "1 B at 1.37 Å, 1 Zr at 2.10 Å (B–O–Zr 130°) and 1 Eu at 2.56 Å"}, "lowest_mixture_of_other_formulas": [{"formula": "EuB4O7", "space_group": "Pmn2_1", "share_of_atoms": 0.458, "formation_energy_eV_per_atom": -2.792, "structure_is_from": "the Materials Project"}, {"formula": "ZrO2", "space_group": "P2_1/c", "share_of_atoms": 0.291, "formation_energy_eV_per_atom": -3.742, "structure_is_from": "the Materials Project"}, {"formula": "Eu12O3(BO3)8", "space_group": "P-62m", "share_of_atoms": 0.242, "formation_energy_eV_per_atom": -3.142, "structure_is_by_analogy": true}, {"formula": "ZrB2", "space_group": "P6/mmm", "share_of_atoms": 0.009, "formation_energy_eV_per_atom": -1.063, "structure_is_from": "the Materials Project"}], "energy_above_that_mixture_meV_per_atom": 0}, "structure": {"cell": {"a": 5.043, "c": 16.598}, "sites": [["Eu", "3a", 0, 0, 0], ["Zr", "3b", 0, 0, 0.5], ["B", "6c", 0, 0, 0.2406], ["O", "18f", 0.038, 0.4247, 0.9083]], "relaxed_in": "r²SCAN", "before_relaxation": {"source": "a calculated one, made by putting other elements into a structure from the Materials Project or the Crystallography Open Database and relaxing it with the learned potential PET-OMat", "space_group": "R-3", "cell": {"a": 5.067, "c": 16.944}, "sites": [["Eu", "3a", 0, 0, 0], ["Zr", "3b", 0, 0, 0.5], ["B", "6c", 0, 0, 0.2392], ["O", "18f", 0.0385, 0.4215, 0.9071]]}}, "notes_on_the_results": {"notes": ["The lowest orders that were compared lie within 1 meV per magnetic atom of each other, so in this method the crystal would order only below about 10 K, if at all, unless other pairs of spins couple more strongly.", "Through its 6 O, Eu shares corners with 6 Zr and 6 B. Through its 6 O, Zr shares corners with 6 Eu and 6 B. Through its 3 O, B shares corners with 3 Eu and 3 Zr.", "The formation energy is relative to distorted bcc Eu (antiferromagnetic in r²SCAN), ω-Zr (lower in r²SCAN than its usual form), α-rhombohedral B and O₂ molecules.", "Another structure of this formula, one built by analogy with a form of BaZrB₂O₆, in space group R-3c, lies 1 meV per atom below the crystal, which counts as a tie, and has nearly the same volume.", "The magnetic order is undecided, since the lowest states are too close to rank with confidence.", "The gap depends on the order: in r²SCAN and on the same k-points, another state, with opposed spins and no net moment, has a gap that is 0.06 eV wider.", "The band gap is direct, at the zone-boundary point k = (0, 0.5, 1). Both edges of the gap belong to the majority spin. r²SCAN puts europium's filled 4f states too high, so the real gap may be much wider than r²SCAN's. Here k is in the reciprocal axes of the conventional cell."]}, "run_times": {"relaxation_and_ground_state": ["r²SCAN single point, 4 runs (10 atoms, spin-polarised): from 9 s (81 k-points) to 15 s (320 k-points) on 4 vCPUs (AMD EPYC), summing to 44 s.", "r²SCAN single point, 5 runs (spin-polarised): from 5 s (20 atoms, 98 k-points, light settings) to 12 s (20 atoms, 200 k-points) on 16 vCPUs (AMD EPYC), summing to 47 s.", "r²SCAN relaxation (10 atoms, 196 k-points, spin-polarised, 6 steps): 22 s on 16 vCPUs (AMD EPYC).", "r²SCAN single point with band energies, 3 runs (10 atoms, 400 k-points, spin-polarised): from 7 s (bands at 30 k-points) to 14 s (bands at 246 k-points) on 16 vCPUs (AMD EPYC), summing to 30 s.", "Together these used 29 vCPU-minutes."]}}